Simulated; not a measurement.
{"title": "On HfF₄(100), one Hf atom takes 2 PMe₃", "sort": "ligand addition", "process": "A model of a step in thermal atomic layer etching. Materials and reagents are varied systematically, so this pair needn't be a known or workable etch.", "surface": "HfF₄(100). The reacting atom is one of the top Hf atoms, chosen for its low coordination. It starts with 6 F as neighbours, of which 1 F is terminal.", "notation": "Each energy is that of its equation's right side less the left, so it's negative where energy is released. What isn't in square brackets is a gas. PMe₃ is trimethylphosphine.", "series": [{"series": "On fluorides and fluorinated surfaces, a metal atom takes 2 PMe₃", "what_changes": "the surface", "here": "HfF₄(100)"}, {"series": "On surfaces of HfF₄, a metal atom takes 2 PMe₃", "what_changes": "the face or the site", "here": "HfF₄(100)"}, {"series": "On HfF₄(100), one Hf atom takes 2 of a neutral base", "what_changes": "the ligand", "here": "PMe₃"}, {"series": "On HfF₄(100), one Hf atom takes one PMe₃ after another", "what_changes": "their number", "here": 2}], "method": {"slab": "The slab was cut from the crystal, at r²SCAN+rVV10's lattice, as a stoichiometric and nonpolar one whose ending the learned potential PET-MAD chose. Both its sides were relaxed in r²SCAN+rVV10 before its lowest atoms were held. For this record DFT relaxed all but the 54 held atoms of the slab's 160 (Hf₃₂F₁₂₈), in a periodic cell of 12.51 by 12.51 Å at 104° (1.52 nm²) that is 32.5 Å high.", "dft": "Plane-wave PAW DFT in our DFT code, with a cutoff of 570 eV (around which the plane waves fade out), the Γ point alone, Gaussian smearing of 0.02 eV and a dipole correction. Each gas is one molecule in a box, at the same cutoff. Structures were converged on r²SCAN+rVV10's own forces, to 0.03 eV/Å unless a doubt says otherwise, by our optimiser, in which a learned potential only chooses the next point. Each energy is then a single point with a search for lower electronic states, magnetic ones included. The values in HSE06-D3(BJ), rev-vdW-DF2, RPBE and ωB97M-V are such single points on r²SCAN+rVV10's structures, and not those methods' own minima or saddles. RPBE has no dispersion term, so can put a state that dispersion binds, as it does a large adsorbed molecule, far too high.", "search": "Each changed surface was searched with the potential PET-MAD-S 1.6, learned from r²SCAN without spin, with D3(BJ) added, in 144 to 480 relaxations from random starts, short hot dynamics, ligands placed anew and hops of anions. Only forms in which every ligand is whole and bonded to the reacting atom, and no other metal atom has moved by over 1.6 Å, were counted. Those counts include a deeper search, from new starts and with more moves of anions, for the surface with 2 PMe₃ on its Hf atom and the surface without its Hf atom and 4 F. The vacancy was also searched without the limit on moves, which gained 0.1 eV at most. More starts were then made from these states' forms and their relatives' (with other ligands, or more or fewer, on this slab or a like one), and most were first relaxed and ranked with a second learned potential. Such a start led DFT to the given form of [the surface with 2 PMe₃ on its Hf atom]. This record's counts and times leave out that ranking, and the starts that weren't kept. Molecules' shapes and spins were searched with the learned potential OrbMol-v2. DFT relaxed the lowest one or few of each, and its own lowest is given. A lower form may exist.", "crystal": "The bulk crystal is HfF₄ in the space group C2/c, relaxed in r²SCAN+rVV10, with a 3×3×4 mesh of k-points."}, "known_errors": ["This sort of step hasn't been checked against measurements on surfaces.", "A search with twice the effort and another seed led DFT to a form of one of the changed surfaces over 0.1 eV lower in 11 of 46 repeated cases (by up to 1.33 eV). Those repeats were made without any deeper search. On halides, slabs with 1.5 to 2.1 times the atoms changed 12 cases' energies by 0.076 eV on average (2.1% of their mean size), and by at most 0.22. VASP, on the same structures and where it found the same total moments, changed 26 cases' energies by 0.035 eV on average (1.3% of their mean size), and by at most 0.18. A finer k-mesh changed 24 cases' energies by 0.007 eV on average (0.2% of their mean size), and by at most 0.08.", "With two or more ligands on the atom, one search alone can miss a far lower form. ", "Molecules and crystals passed our check of the changes between like cases, against measured or tabulated enthalpies, which include the vibrations that these energies lack. r²SCAN+rVV10's mean errors, with their shares of the enthalpies' mean size, were 0.17 eV (5%) for 19 sublimations of halides, 0.10 eV (9%) for 13 gaseous dimers and adducts, 0.31 eV (33%) for 9 gas reactions that each exchange two to four F for Cl (half of it from InF₃ alone) and 0.33 eV (35%) for 4 reactions that form gaseous acetylacetonates. In the first two groups its values mostly lie above the enthalpies. On r²SCAN+rVV10's structures the four shares were 4, 8, 50 and 52% in HSE06-D3(BJ); 11, 10, 39 and 46% in rev-vdW-DF2; 43, 42, 41 and 53% in RPBE; 4, 5, 35 and 24% in ωB97M-V.", "Energies are electronic ones, extrapolated to no smearing, with no zero-point, thermal or entropy terms and no spin–orbit coupling. They hold for this slab and coverage, and the slab's size wasn't varied for this case.", "These are differences between minima. No barrier was calculated, nor any decomposition of the ligands, and each gas is the one written molecule, though some would condense or form larger ones."], "values": [{"quantity": "energy to take up the last ligand", "definition": "[the surface with 1 PMe₃ on its Hf atom] + PMe₃ → [the surface with 2 PMe₃ on its Hf atom]", "eV": {"r²SCAN+rVV10": -0.54, "HSE06-D3(BJ)": -0.28, "rev-vdW-DF2": -0.15, "ωB97M-V": -0.59}}, {"quantity": "energy for the atom to leave with its ligands", "definition": "[the surface with 2 PMe₃ on its Hf atom] → [the surface without its Hf atom and 4 F] + HfF₄(PMe₃)₂", "eV": {"r²SCAN+rVV10": 4.2, "HSE06-D3(BJ)": 3.59, "rev-vdW-DF2": 2.88, "ωB97M-V": 4.31}}, {"quantity": "energy for the atom to leave as its plain halide", "definition": "[the starting surface] → [the surface without its Hf atom and 4 F] + HfF₄", "eV": {"r²SCAN+rVV10": 3.65, "HSE06-D3(BJ)": 3.23, "rev-vdW-DF2": 2.69, "RPBE": 0.81, "ωB97M-V": 3.69}, "agreement": "The 4 methods with dispersion agree on the sign, and span 1.00 eV, or 27% of r²SCAN+rVV10's value. RPBE, without dispersion, has the same sign as r²SCAN+rVV10."}, {"quantity": "energy of the whole removal from this site", "definition": "[the starting surface] + 2 PMe₃ → [the surface without its Hf atom and 4 F] + HfF₄(PMe₃)₂", "eV": {"r²SCAN+rVV10": 1.87, "HSE06-D3(BJ)": 1.5, "rev-vdW-DF2": 1.19, "RPBE": 0.05, "ωB97M-V": 1.99}, "agreement": "The 4 methods with dispersion agree on the sign, and span 0.80 eV, or 43% of r²SCAN+rVV10's value. RPBE, without dispersion, has the same sign as r²SCAN+rVV10."}, {"quantity": "energy of the whole removal from the bulk crystal", "definition": "[one Hf atom's share of the bulk crystal] + 2 PMe₃ → HfF₄(PMe₃)₂", "eV": {"r²SCAN+rVV10": 0.95, "HSE06-D3(BJ)": 0.65, "rev-vdW-DF2": 0.47, "RPBE": -0.27, "ωB97M-V": 1.08}, "agreement": "The 4 methods with dispersion agree on the sign, and span 0.61 eV, or 64% of r²SCAN+rVV10's value. RPBE, without dispersion, has the opposite sign to r²SCAN+rVV10."}], "notes": ["In the search for the surface with 2 PMe₃ on its Hf atom, the learned potential met a form 0.73 eV below the given one, in which a ligand broke up or bonded to another atom than a metal's, and which DFT didn't calculate. That form was passed over, so the state may be metastable."], "states": {"about": "All of these are r²SCAN+rVV10's, unless a key names another method. An atom's number is its place in the cell, and a bonded neighbour is any atom within about 1.3 times the sum of the covalent radii. A slab's gap and edges are those of the whole thin slab at its k-points, surface states and underside included, so they aren't the material's own. Where a molecule has no bound empty level, its LUMO is a state of its box. The dipole is the whole cell's, and is positive where its positive end is on top. Numbers differ from state to state. Positions are those of the reacting atom, its ligands and their bonded neighbours, or of the atoms around a vacancy, with the vacuum along +z.", "each": [{"state": "the starting surface", "formula": "Hf₃₂F₁₂₈", "bonded_neighbours_Å": {"Hf30": "F148 1.87, F128 2.01, F134 2.02, F117 2.02, F139 2.04, F109 2.11"}, "bonds_that_tie_it_to_the_surface_Å": {"Hf30": [2.01, 2.02, 2.02, 2.04, 2.11]}, "bader_charges_e": {"Hf30": 2.91}, "gap_eV": {"r²SCAN+rVV10": 6.05, "HSE06-D3(BJ)": 7.61}, "band_edges_from_the_vacuum_eV": {"r²SCAN+rVV10": {"highest_filled": -10.83, "lowest_empty": -4.78}, "HSE06-D3(BJ)": {"highest_filled": -11.99, "lowest_empty": -4.38}}, "dipole_e_Å": 0.0, "positions_Å": "Hf30 4.20 6.51 17.83; F109 5.38 6.00 16.17; F117 4.10 4.52 18.15; F128 5.95 7.34 18.35; F134 3.69 8.34 17.14; F139 2.76 6.08 16.46; F148 3.32 6.80 19.46"}, {"state": "the surface with 1 PMe₃ on its Hf atom", "formula": "Hf₃₂PC₃H₉F₁₂₈", "other_starts_relaxed_by_dft_lie_higher_by_eV": [0.15, 0.16], "bonded_neighbours_Å": {"Hf30": "F148 1.90, F117 2.07, F128 2.07, F134 2.07, F139 2.11, F109 2.12, P161 2.73"}, "bonds_that_tie_it_to_the_surface_Å": {"Hf30": [2.07, 2.07, 2.07, 2.11, 2.12]}, "ligands'_bonds_to_metal_atoms_Å": ["PMe₃: P161–Hf30 2.73"], "rise_from_its_starting_place_Å": 0.07, "bader_charges_e": {"Hf30": 2.81, "P161": 1.69, "sum over the ligands": 0.27}, "gap_eV": {"r²SCAN+rVV10": 3.68, "HSE06-D3(BJ)": 4.69}, "dipole_e_Å": 0.96}, {"state": "the surface with 2 PMe₃ on its Hf atom", "formula": "Hf₃₂P₂C₆H₁₈F₁₂₈", "other_starts_relaxed_by_dft_lie_higher_by_eV": [0.06, 0.06, 0.09, 0.11], "bonded_neighbours_Å": {"Hf30": "F128 2.05, F117 2.06, F109 2.07, F148 2.09, F139 2.13, F134 2.16, P161 2.79, P174 2.99"}, "bonds_that_tie_it_to_the_surface_Å": {"Hf30": [2.05, 2.06, 2.07, 2.09, 2.13, 2.16]}, "ligands'_bonds_to_metal_atoms_Å": ["PMe₃: P161–Hf30 2.79", "PMe₃: P174–Hf30 2.99"], "rise_from_its_starting_place_Å": -0.11, "bader_charges_e": {"Hf30": 2.77, "P161": 1.64, "P174": 1.63, "sum over the ligands": 0.43}, "gap_eV": {"r²SCAN+rVV10": 3.51, "HSE06-D3(BJ)": 4.48}, "band_edges_from_the_vacuum_eV": {"r²SCAN+rVV10": {"highest_filled": -6.42, "lowest_empty": -2.91}, "HSE06-D3(BJ)": {"highest_filled": -6.94, "lowest_empty": -2.47}}, "dipole_e_Å": 1.53, "positions_Å": "Hf30 4.55 6.34 17.72; F109 5.10 6.66 15.75; F117 3.96 4.41 18.15; F128 5.92 7.77 18.24; F134 3.59 8.24 17.37; F139 2.80 5.95 16.56; F148 6.22 5.22 17.15; P161 2.91 6.65 19.96; C162 1.17 6.84 19.49; C163 3.18 8.10 21.03; C164 2.84 5.27 21.15; H165 1.09 7.77 18.95; H166 0.54 6.90 20.38; H167 0.85 6.00 18.88; H168 2.93 9.00 20.47; H169 2.54 8.02 21.91; H170 4.22 8.16 21.34; H171 2.97 4.30 20.67; H172 3.62 5.40 21.91; H173 1.87 5.29 21.65; P174 6.16 5.50 20.09; C175 6.44 6.70 21.44; C176 5.87 3.95 21.02; C177 7.86 5.20 19.49; H178 7.31 6.38 22.03; H179 5.58 6.74 22.10; H180 6.65 7.69 21.04; H181 6.83 3.59 21.39; H182 5.45 3.18 20.38; H183 5.21 4.12 21.86; H184 7.87 4.23 19.01; H185 8.19 5.96 18.80; H186 8.54 5.18 20.34"}, {"state": "PMe₃", "formula": "PC₃H₉", "bader_charges_e": {"P1": 1.6}}, {"state": "the surface without its Hf atom and 4 F", "formula": "Hf₃₁F₁₂₄", "other_starts_relaxed_by_dft_lie_higher_by_eV": [0.05, 0.13, 0.31], "bonded_neighbours_Å": {"F136": "Hf30 1.91", "F115": "Hf24 1.88", "Hf21": "F126 1.88, F138 1.89, F108 2.01, F109 2.11, F125 2.13, F112 2.14", "Hf24": "F115 1.88, F140 1.89, F141 2.03, F116 2.07, F121 2.11, F130 2.13", "Hf29": "F143 1.86, F129 2.03, F123 2.05, F128 2.06, F127 2.06, F137 2.08", "Hf22": "F52 2.02, F50 2.03, F112 2.04, F53 2.04, F45 2.08, F118 2.08, F111 2.09", "F126": "Hf21 1.88", "Hf25": "F139 1.88, F131 1.91, F122 2.13, F141 2.14, F117 2.15, F114 2.16, F108 2.20"}, "gap_eV": {"r²SCAN+rVV10": 5.8, "HSE06-D3(BJ)": 7.39}, "dipole_e_Å": -0.1, "positions_Å": "Hf21 -1.84 -3.47 17.81; Hf22 -2.16 -6.42 15.01; Hf24 2.93 2.53 17.92; Hf25 -0.41 0.39 17.89; Hf29 2.57 10.26 16.90; F115 2.97 4.06 19.01; F126 -1.27 -4.56 19.22; F136 2.88 6.15 16.21"}, {"state": "HfF₄(PMe₃)₂", "formula": "HfP₂C₆H₁₈F₄", "bonded_neighbours_Å": {"Hf1": "F4 1.92, F5 1.92, F2 1.96, F3 1.96, P6 2.82, P19 2.82"}, "bader_charges_e": {"Hf1": 2.71, "F2": -0.76, "F3": -0.76, "F4": -0.73, "F5": -0.73, "P6": 1.66, "P19": 1.66}, "homo_lumo_gap_eV": {"r²SCAN+rVV10": 5.17, "HSE06-D3(BJ)": 6.05}, "positions_Å": "Hf1 10.52 8.32 10.66; F2 9.21 6.86 10.71; F3 10.96 10.17 10.22; F4 11.05 8.31 12.51; F5 11.93 7.44 9.70; P6 8.31 9.80 11.62; C7 8.81 10.58 13.19; C8 6.75 8.95 12.04; C9 7.78 11.23 10.62; H10 9.09 9.81 13.90; H11 8.01 11.20 13.60; H12 9.69 11.20 13.01; H13 6.04 9.63 12.51; H14 6.97 8.13 12.72; H15 6.32 8.53 11.14; H16 7.31 10.89 9.70; H17 7.08 11.86 11.17; H18 8.67 11.80 10.35; P19 9.27 8.42 8.13; C20 7.49 8.04 8.07; C21 9.43 9.91 7.09; C22 9.99 7.10 7.10; H23 6.92 8.85 8.52; H24 7.32 7.13 8.65; H25 7.14 7.90 7.04; H26 9.01 9.76 6.09; H27 10.49 10.16 7.00; H28 8.93 10.75 7.57; H29 9.52 7.06 6.11; H30 9.85 6.15 7.61; H31 11.06 7.27 7.00"}, {"state": "HfF₄", "formula": "HfF₄", "bonded_neighbours_Å": {"Hf1": "F5 1.89, F2 1.89, F4 1.89, F3 1.89"}, "bader_charges_e": {"Hf1": 2.78, "F5": -0.69}}]}, "run_times": ["r²SCAN+rVV10 relaxation in our DFT code, with the learned potential PET-MAD choosing the steps, 17 runs (155 to 186 atoms): 59 to 489 s each on 16 vCPUs (AMD EPYC, AMD EPYC 9755, Intel Xeon).", "r²SCAN+rVV10 single point in our DFT code, with a search for lower electronic states, 17 runs (155 to 186 atoms): 144 to 641 s each on 16 vCPUs (AMD EPYC, AMD EPYC 9755, Intel Xeon).", "search for low forms with the learned potential PET-MAD and D3(BJ), 5 runs (155 to 186 atoms): 1,404 to 5,680 s each on 16 vCPUs (AMD EPYC, Intel Xeon).", "search for low forms with the learned potential PET-MAD and D3(BJ), 3 runs (155 to 160 atoms): 2,916 to 3,122 s each on 32 vCPUs (AMD EPYC).", "rev-vdW-DF2 single point in our DFT code, with a search for lower electronic states, 5 runs (155 to 186 atoms): 68 to 224 s each on 16 vCPUs (AMD EPYC, AMD EPYC 9755, Intel Xeon).", "RPBE single point in our DFT code, with a search for lower electronic states, 5 runs (155 to 186 atoms): 55 to 315 s each on 16 vCPUs (AMD EPYC, AMD EPYC 9755, Intel Xeon).", "HSE06-D3(BJ) single point in our DFT code, with a search for lower electronic states, 2 runs (155 to 160 atoms): 26 to 29 s each on one H200.", "ωB97M-V single point in our DFT code, with a search for lower electronic states, 2 runs (155 to 160 atoms): 72 to 75 s each on one H200.", "HSE06-D3(BJ) single point in our DFT code, with a search for lower electronic states (173 atoms): 1,290 s on 16 vCPUs (Intel Xeon).", "a run of our DFT code that needed more memory (173 atoms): 3,863 s on 16 vCPUs (Intel Xeon).", "ωB97M-V single point in our DFT code, with a search for lower electronic states (173 atoms): 3,667 s on 32 vCPUs (AMD EPYC 9755).", "HSE06-D3(BJ) single point in our DFT code, with a search for lower electronic states, 2 runs (155 to 186 atoms): 26 to 30 s each on one H100.", "ωB97M-V single point in our DFT code, with a search for lower electronic states, 2 runs (155 to 186 atoms): 77 to 87 s each on one H100.", "search for a molecule's low forms with the learned potential OrbMol-v2, 3 runs (5 to 31 atoms): 16 to 70 s each on 8 vCPUs (AMD EPYC, Intel Xeon).", "r²SCAN+rVV10 relaxation of a molecule in our DFT code, with the learned potential OrbMol-v2 choosing the steps, 3 runs (5 to 31 atoms): 21 to 67 s each on 16 vCPUs (AMD EPYC).", "r²SCAN+rVV10 single point of a molecule in our DFT code, with a search for lower electronic states, 2 runs (5 to 13 atoms): 38 to 57 s each on 8 vCPUs (AMD EPYC).", "rev-vdW-DF2 single point of a molecule in our DFT code, with a search for lower electronic states, 2 runs (5 to 13 atoms): 22 s each on 8 vCPUs (AMD EPYC).", "RPBE single point of a molecule in our DFT code, with a search for lower electronic states, 2 runs (5 to 13 atoms): 11 to 13 s each on 8 vCPUs (AMD EPYC).", "HSE06-D3(BJ) single point of a molecule in our DFT code, with a search for lower electronic states (13 atoms): 32 s on 8 vCPUs (AMD EPYC).", "ωB97M-V single point of a molecule in our DFT code, with a search for lower electronic states (13 atoms): 83 s on 8 vCPUs (AMD EPYC).", "r²SCAN+rVV10 single point of a molecule in our DFT code, with a search for lower electronic states (31 atoms): 134 s on 16 vCPUs (AMD EPYC).", "rev-vdW-DF2 single point of a molecule in our DFT code, with a search for lower electronic states (31 atoms): 42 s on 16 vCPUs (AMD EPYC).", "RPBE single point of a molecule in our DFT code, with a search for lower electronic states (31 atoms): 41 s on 16 vCPUs (AMD EPYC).", "HSE06-D3(BJ) single point of a molecule in our DFT code, with a search for lower electronic states, 2 runs (5 to 31 atoms): 11 to 16 s each on one H200.", "ωB97M-V single point of a molecule in our DFT code, with a search for lower electronic states (31 atoms): 53 s on one H200.", "ωB97M-V single point of a molecule in our DFT code, with a search for lower electronic states (5 atoms): 17 s on one H100.", "r²SCAN+rVV10 single point of the bulk crystal in our DFT code, with a search for lower electronic states (30 atoms): 32 s on 16 vCPUs (AMD EPYC).", "rev-vdW-DF2 single point of the bulk crystal in our DFT code, with a search for lower electronic states (30 atoms): 13 s on 16 vCPUs (AMD EPYC).", "RPBE single point of the bulk crystal in our DFT code, with a search for lower electronic states (30 atoms): 12 s on 16 vCPUs (AMD EPYC).", "HSE06-D3(BJ) single point of the bulk crystal in our DFT code, with a search for lower electronic states (30 atoms): 26 s on one H200.", "ωB97M-V single point of the bulk crystal in our DFT code, with a search for lower electronic states (30 atoms): 43 s on one H200."]}